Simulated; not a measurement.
{"material": "amorphous SiO₂/largely crystalline HfO₂ with an oxide layer of Pm, at 10.9×10¹⁴ cations/cm²", "family": "thinner and thicker dipole layers between amorphous silica and largely crystalline hafnia", "design": {"dopant": "Pm", "codopant": null, "share": 50, "cations": 12}, "added_cations_1e14_per_cm2": {"Pm": 10.88}, "method": "Learned potentials made this structure. NEP89 quenched the two films, and PET-MAD relaxed them, and then, with every mass set to 25 u, melted the middle of the stack at 5000 K, held it at 3200 K for 4.5 ps, cooled it to 1400 K in 9 ps and then to 100 K, and relaxed it. r²SCAN in our DFT code at 500 eV (PAW, Γ point, dipole correction) then relaxed it for up to 12 steps, towards 0.12 eV/Å. Atoms tagged 0 stayed where the potentials put them, and those tagged 2 moved as one body. The undoped stacks' and crystalline oxides' values were calculated beforehand in our DFT code, with the same PAW files. A threshold shift is the vacuum step of a blank, which is the same stack with a layer of HfO₂, less this stack's. The learned potential is poor for open 4f shells, so it melted La in place of Pm, and only the DFT relaxation tells the two apart. There Pm is trivalent, with its 4f electrons held in the core, so their levels are left out of the gap. The blank's layer has as many cations as this one. What HSE06 adds to the blank is taken from a blank with eight. No cell was tested for whether bonds still join the silica to the hafnia.", "check_against_measurements": "At this dose the method failed its check. With La, Al and Y, mean shifts from the blank were 0.37 V off, where predicting no shift gives 0.29, though the three came out in the measured order. From the stack with no layer, which wasn't the check's zero, they were 0.20 V off. The measured values were interpolated or scaled from other doses, and the other elements and quantities are unchecked at this one. No measured shift was compared for Pm.", "limits": "There is no silicon channel, gate metal or fixed charge, and the layer was put at the interface by hand. The potentials have no explicit long-range electrostatics. PET-MAD's energies favour large dipoles more than r²SCAN's do, so it probably exaggerates differences between layers. The slab's free faces can set its gap. The melt's height is fixed by an assumed volume for each oxide, which the added thickness mostly repeats.", "note": "This is one small glass. Its step scatters from glass to glass by 0.6 to 1.2 V, depending on the layer, so only the mean of many is a prediction. A state's shares are as our DFT code divides it among the atoms, and another division would give other shares.", "caution": "Some of these results are doubtful; see the notes after them.", "zero_of_the_shifts": "The blank only adds HfO₂ to HfO₂, which should shift nothing, yet its vacuum step lies 0.41 ± 0.05 V from that of the stack with no layer, for an unknown cause. So the zero of these shifts is unsure by about that much, and those from the blank were mostly more negative than the measured ones.", "threshold_shift_of_all_cells_V": {"mean": -0.833, "standard_error": 0.078, "cells": 128, "mean_from_the_stack_with_no_layer": -0.423}, "r2SCAN": {"vacuum_step_hafnia_less_silica_eV": -0.876, "slab_gap_eV": 4.394, "highest_filled_state_shares": {"O": 0.95, "Si": 0.0, "Hf": 0.05, "Pm": 0.0}, "lowest_empty_state_shares": {"O": 0.63, "Si": 0.07, "Hf": 0.05, "Pm": 0.25}, "threshold_shift_V": -0.674, "largest_force_left_eV_per_angstrom": 0.108, "dopants": {"Pm": {"effective_coordination_number": 5.6, "oxygen_bond_angstrom": 2.381, "share_of_its_oxygens_on_Si": 0.55, "share_of_its_oxygens_on_Hf": 0.42}}, "Si_O_Si_bridges": 38, "oxygens_on_one_Si": 20, "O_O_bonds": 0}, "structure_from_the_learned_potentials": {"cell_angstrom": [10.5, 10.5, 31.0], "elements": "O Si Si O O O Si O O O O Si O Si Si O Si Si O O O Si Si O O O O O O O O O Si O O O Si Si O O O Si O O O O Si O Si O Si O O O O Si O O Si Si O O Si Si O O Si O Si O O O Hf O O Hf O O Hf O O O Hf Hf Hf O O Hf O O Hf O O Hf O O O Hf O O O O O O Hf Hf O O O O O O O O O O O Hf Hf O O O O O O Hf Hf O O Hf O O Hf Hf Hf O O O O Hf O Hf Hf Hf Pm O O Pm Pm Pm Pm O O Pm Pm Pm O Pm O O O Pm O O O O O O O O O Pm O Pm", "tags": "110111100111101011111011101101111001010000000011000001100111110010010000122122112221122122111222111111122111211212221221112122122211222221111221111111111111111111111111111111", "positions_angstrom": [[2.471, 6.663, 9.328], [1.711, 8.17, 9.571], [0.545, 3.571, 8.899], [6.835, 10.403, 12.521], [10.106, 4.193, 10.123], [6.28, 5.413, 16.616], [1.259, 10.121, 15.053], [4.433, 6.752, 5.312], [5.133, 9.379, 5.808], [8.409, 9.83, 10.482], [4.811, 5.393, 9.549], [8.668, 4.898, 10.491], [4.653, 2.031, 13.476], [8.955, 9.348, 6.948], [5.834, 7.181, 12.554], [5.259, 4.156, 5.368], [7.631, 5.022, 13.514], [9.511, 0.403, 18.569], [6.76, 7.948, 11.447], [3.166, 0.432, 9.389], [6.444, 1.782, 15.491], [8.358, 6.497, 8.202], [1.932, 1.168, 10.222], [4.897, 8.236, 13.347], [9.874, 6.386, 16.581], [4.256, 7.725, 7.749], [8.766, 6.358, 9.768], [0.938, 5.489, 14.712], [6.817, 6.023, 8.126], [4.521, 3.552, 15.579], [8.436, 0.372, 17.366], [8.735, 4.949, 14.675], [4.818, 0.628, 9.402], [9.848, 2.943, 7.924], [9.446, 10.3, 8.162], [4.848, 6.005, 12.092], [4.066, 5.213, 5.746], [10.113, 5.141, 15.531], [5.896, 3.523, 7.778], [5.955, 1.586, 5.853], [10.474, 4.151, 5.635], [6.244, 3.152, 6.232], [1.408, 8.662, 7.985], [2.59, 8.597, 5.745], [10.284, 9.016, 6.023], [8.441, 7.936, 7.522], [5.546, 2.792, 14.608], [1.668, 2.632, 9.534], [6.064, 0.06, 6.466], [7.864, 3.404, 6.046], [1.165, 8.214, 6.452], [2.559, 4.74, 5.298], [1.379, 4.453, 7.801], [5.083, 2.034, 10.104], [1.157, 9.175, 16.404], [1.242, 4.994, 6.25], [0.971, 6.608, 6.281], [10.208, 3.823, 16.472], [6.946, 9.558, 11.162], [9.857, 9.838, 9.696], [5.541, 9.964, 10.372], [7.244, 4.229, 9.951], [9.262, 3.897, 6.71], [3.867, 6.323, 8.539], [0.095, 8.396, 9.988], [5.434, 0.229, 7.966], [4.122, 8.143, 6.151], [0.469, 0.437, 10.18], [6.134, 4.733, 8.839], [9.126, 5.378, 7.352], [7.634, 10.082, 6.309], [3.843, 5.244, 7.345], [3.67, 2.125, 20.36], [5.615, 7.657, 23.885], [5.614, 10.38, 23.692], [2.27, 0.062, 17.82], [9.114, 7.656, 23.884], [7.366, 5.17, 25.646], [0.478, 7.733, 19.941], [4.99, 3.716, 20.399], [9.117, 10.38, 23.692], [0.364, 2.73, 25.696], [9.114, 3.877, 25.273], [8.877, 5.262, 21.416], [7.342, 2.626, 20.346], [3.864, 5.171, 25.647], [9.112, 2.406, 23.884], [3.966, 8.253, 19.468], [3.864, 7.979, 25.699], [7.364, 2.729, 25.702], [9.237, 10.427, 21.638], [0.404, 1.128, 18.192], [0.26, 6.08, 21.988], [9.116, 9.126, 25.275], [0.365, 7.978, 25.698], [0.365, 10.421, 25.649], [6.85, 2.899, 18.392], [2.097, 5.512, 21.394], [7.336, 3.891, 21.877], [10.19, 10.333, 14.652], [7.607, 9.12, 21.312], [4.083, 9.213, 21.422], [0.244, 9.001, 21.498], [0.363, 5.171, 25.647], [2.115, 3.876, 25.273], [7.162, 7.59, 19.915], [1.214, 5.83, 19.423], [2.313, 7.615, 20.914], [7.364, 10.419, 25.649], [5.666, 1.235, 20.126], [4.062, 9.669, 17.62], [9.116, 5.13, 23.689], [2.177, 9.438, 13.908], [2.115, 10.379, 23.692], [5.615, 5.131, 23.69], [5.615, 2.406, 23.886], [7.438, 1.126, 22.028], [5.615, 3.877, 25.273], [7.364, 6.542, 24.173], [5.85, 9.244, 19.491], [9.788, 9.322, 18.95], [0.434, 0.947, 22.063], [2.115, 2.405, 23.884], [2.264, 3.6, 20.638], [3.865, 2.73, 25.699], [3.864, 1.29, 24.175], [5.711, 5.265, 21.512], [7.365, 7.978, 25.7], [2.114, 5.13, 23.69], [2.115, 9.126, 25.274], [3.475, 1.932, 18.286], [3.776, 1.125, 22.081], [0.364, 6.541, 24.172], [5.615, 9.127, 25.275], [0.363, 1.29, 24.174], [2.114, 7.657, 23.882], [3.864, 10.42, 25.65], [9.214, 3.794, 19.994], [3.878, 5.897, 22.131], [2.147, 9.914, 21.691], [2.409, 4.436, 17.128], [7.364, 1.291, 24.175], [3.864, 6.542, 24.172], [5.838, 10.212, 21.465], [4.286, 3.609, 11.618], [2.739, 4.419, 12.982], [6.555, 3.787, 13.666], [5.988, 0.667, 17.735], [2.287, 3.356, 14.981], [0.877, 3.507, 18.643], [2.001, 6.803, 16.88], [9.152, 6.81, 19.996], [4.082, 6.841, 17.978], [3.88, 10.283, 12.524], [7.999, 0.51, 14.334], [2.714, 6.764, 13.105], [8.438, 4.947, 12.096], [5.548, 7.486, 15.996], [2.547, 8.694, 10.852], [2.408, 0.375, 19.95], [3.486, 6.75, 15.198], [9.073, 8.622, 16.607], [7.445, 7.557, 17.914], [7.176, 9.256, 15.48], [7.07, 5.39, 19.807], [2.024, 0.917, 15.765], [2.495, 1.47, 11.696], [1.927, 8.61, 18.691], [5.268, 6.93, 20.328], [6.877, 6.466, 13.654], [8.805, 1.064, 19.895], [4.675, 4.398, 17.866], [7.36, 6.513, 22.047], [8.116, 5.018, 17.841]]}, "structure_after_r2SCAN": {"cell_angstrom": [10.5, 10.5, 31.0], "elements": "O Si Si O O O Si O O O O Si O Si Si O Si Si O O O Si Si O O O O O O O O O Si O O O Si Si O O O Si O O O O Si O Si O Si O O O O Si O O Si Si O O Si Si O O Si O Si O O O Hf O O Hf O O Hf O O O Hf Hf Hf O O Hf O O Hf O O Hf O O O Hf O O O O O O Hf Hf O O O O O O O O O O O Hf Hf O O O O O O Hf Hf O O Hf O O Hf Hf Hf O O O O Hf O Hf Hf Hf Pm O O Pm Pm Pm Pm O O Pm Pm Pm O Pm O O O Pm O O O O O O O O O Pm O Pm", "tags": "110111100111101011111011101101111001010000000011000001100111110010010000122122112221122122111222111111122111211212221221112122122211222221111221111111111111111111111111111111", "positions_angstrom": [[2.469, 6.665, 9.318], [1.738, 8.185, 9.566], [0.545, 3.571, 8.899], [6.856, 10.386, 12.499], [10.114, 4.203, 10.112], [6.396, 5.455, 16.315], [1.342, 10.065, 14.784], [4.433, 6.752, 5.312], [5.133, 9.379, 5.808], [8.411, 9.841, 10.451], [4.803, 5.377, 9.542], [8.687, 4.919, 10.475], [4.791, 2.037, 13.232], [8.955, 9.348, 6.948], [5.858, 7.195, 12.461], [5.259, 4.156, 5.368], [7.701, 5.094, 13.483], [9.736, 0.526, 18.187], [6.739, 7.962, 11.321], [3.156, 0.459, 9.356], [6.525, 1.715, 15.286], [8.358, 6.497, 8.202], [1.938, 1.185, 10.222], [4.905, 8.251, 13.227], [10.11, 6.521, 16.442], [4.256, 7.725, 7.749], [8.786, 6.379, 9.758], [1.101, 5.543, 14.566], [6.817, 6.023, 8.126], [4.606, 3.505, 15.356], [8.613, 0.448, 17.028], [8.836, 5.114, 14.625], [4.799, 0.689, 9.373], [9.848, 2.943, 7.924], [9.446, 10.3, 8.162], [4.898, 5.979, 12.038], [4.066, 5.213, 5.746], [10.275, 5.262, 15.401], [5.896, 3.523, 7.778], [5.955, 1.586, 5.853], [10.474, 4.151, 5.635], [6.244, 3.152, 6.232], [1.408, 8.662, 7.985], [2.59, 8.597, 5.745], [10.284, 9.016, 6.023], [8.441, 7.936, 7.522], [5.658, 2.753, 14.408], [1.669, 2.646, 9.54], [6.064, 0.06, 6.466], [7.864, 3.404, 6.046], [1.165, 8.214, 6.452], [2.559, 4.74, 5.298], [1.379, 4.453, 7.801], [5.043, 2.125, 10.004], [1.327, 9.162, 16.167], [1.242, 4.994, 6.25], [0.971, 6.608, 6.281], [10.306, 3.955, 16.358], [6.945, 9.583, 11.124], [9.872, 9.852, 9.696], [5.524, 10.054, 10.382], [7.253, 4.252, 9.956], [9.262, 3.897, 6.71], [3.867, 6.323, 8.539], [0.13, 8.422, 10.001], [5.434, 0.229, 7.966], [4.122, 8.143, 6.151], [0.465, 0.465, 10.179], [6.134, 4.733, 8.839], [9.126, 5.378, 7.352], [7.634, 10.082, 6.309], [3.843, 5.244, 7.345], [3.937, 2.232, 19.954], [5.874, 7.784, 23.518], [5.873, 10.508, 23.324], [2.512, 0.085, 17.459], [9.374, 7.784, 23.516], [7.626, 5.298, 25.279], [0.726, 7.836, 19.641], [5.213, 3.866, 19.983], [9.376, 10.507, 23.325], [0.623, 2.857, 25.329], [9.374, 4.005, 24.906], [9.124, 5.381, 21.058], [7.605, 2.758, 19.952], [4.123, 5.299, 25.279], [9.372, 2.534, 23.516], [4.222, 8.322, 19.158], [4.123, 8.107, 25.331], [7.624, 2.856, 25.334], [9.496, 10.564, 21.272], [0.638, 1.253, 17.825], [0.523, 6.208, 21.619], [9.375, 9.254, 24.908], [0.624, 8.106, 25.33], [0.625, 10.549, 25.281], [7.051, 3.046, 18.035], [2.351, 5.596, 21.016], [7.593, 3.992, 21.511], [10.249, 10.228, 14.461], [7.875, 9.252, 20.978], [4.318, 9.38, 21.048], [0.525, 9.149, 21.157], [0.623, 5.299, 25.279], [2.375, 4.004, 24.906], [7.425, 7.704, 19.602], [1.421, 5.932, 19.065], [2.59, 7.678, 20.569], [7.624, 10.547, 25.281], [5.94, 1.358, 19.79], [4.312, 9.682, 17.242], [9.376, 5.258, 23.322], [2.224, 9.321, 13.654], [2.375, 10.507, 23.324], [5.875, 5.258, 23.323], [5.875, 2.533, 23.518], [7.701, 1.245, 21.67], [5.875, 4.005, 24.906], [7.624, 6.669, 23.805], [6.11, 9.367, 19.136], [10.008, 9.442, 18.605], [0.682, 1.104, 21.692], [2.375, 2.533, 23.516], [2.514, 3.693, 20.198], [4.124, 2.857, 25.332], [4.124, 1.418, 23.807], [5.957, 5.36, 21.152], [7.625, 8.106, 25.333], [2.373, 5.258, 23.323], [2.374, 9.254, 24.907], [3.95, 1.934, 17.889], [4.003, 1.279, 21.705], [0.623, 6.668, 23.805], [5.875, 9.255, 24.908], [0.623, 1.418, 23.806], [2.374, 7.785, 23.514], [4.124, 10.548, 25.282], [9.462, 3.939, 19.596], [4.12, 5.953, 21.769], [2.403, 10.096, 21.321], [2.544, 4.436, 16.905], [7.623, 1.419, 23.807], [4.124, 6.669, 23.805], [6.112, 10.333, 21.113], [4.367, 3.636, 11.578], [2.789, 4.408, 12.876], [6.684, 3.816, 13.589], [6.128, 0.764, 17.485], [2.403, 3.389, 14.828], [0.993, 3.599, 18.399], [2.186, 6.79, 16.734], [9.396, 6.956, 19.691], [4.265, 6.811, 17.796], [3.896, 10.255, 12.388], [8.084, 0.412, 14.246], [2.855, 6.733, 13.077], [8.516, 4.992, 12.077], [5.693, 7.53, 15.854], [2.624, 8.724, 10.801], [2.624, 0.537, 19.554], [3.659, 6.734, 15.095], [9.254, 8.671, 16.418], [7.63, 7.562, 17.599], [7.335, 9.181, 15.317], [7.339, 5.513, 19.501], [2.138, 0.915, 15.383], [2.518, 1.449, 11.69], [2.184, 8.705, 18.394], [5.556, 7.096, 20.088], [6.919, 6.528, 13.566], [9.062, 1.203, 19.524], [4.832, 4.411, 17.509], [7.621, 6.624, 21.703], [8.228, 5.133, 17.5]]}, "notes_on_the_results": {"known_limit": "Where our DFT code holds a lanthanide's 4f shell in the core, it uses pslibrary's PAW files with an added f projector. That projector was set by agreement with VASP, so a repeat in VASP isn't wholly independent. "}, "run_times": ["melt and quench of 2 cells with the learned potential PET-MAD, 64 runs (174 atoms): 4,081 to 6,000 s each on 4 vCPUs (AMD EPYC).", "r²SCAN relaxation in our DFT code, 128 runs (174 atoms): 169 to 997 s each on 16 vCPUs (AMD EPYC, Intel Xeon).", "HSE06 single point in our DFT code, 4 runs (174 atoms): 548 to 1,548 s each on 16 vCPUs (AMD EPYC, Intel Xeon)."]}